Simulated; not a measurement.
{"formula": "GaSe", "space_group": "R3m", "property": "point defect", "of": {"defect": "Br on Se's site", "site": ["Se", "3a", 0, 0, 0.2853]}, "method": {"name": "r²SCAN+rVV10 supercell at one k-point, searched from several starting structures in PBEsol, corrected for its size, and set against HSE06's band edges, with the energies of the states that are stable or nearly so from a larger supercell of 128 atoms", "program": "VASP 6.6.1, with our DFT code for the band edges and the permittivity, and pydefect 0.10.1 for the correction", "known_error": "Twenty donors' levels were 0.15 eV from measured ones on average, but the seven deeper than 0.1 eV were 0.4 off and the worst 1.4; formation energies were 0.5 eV off for Schottky and Frenkel pairs, nearly all in halides, and a like calculation of neutral oxygen vacancies was 0.8 eV off; those tests had no larger supercell."}, "notes": ["Br₂ is taken as no richer than at 1000 K and 1 bar, and all else is at 0 K.", "The remaining notes are on the crystal's structure and ground state.", "The gap in r²SCAN+rVV10 is typically 20 to 30% too narrow, by our tests."], "caution": "Some of these results are doubtful; see the notes after them.", "structure": {"cell": {"a": 3.755, "c": 24.09}, "sites": [["Ga", "3a", 0, 0, 0], ["Ga", "3a", 0, 0, 0.1009], ["Se", "3a", 0, 0, 0.2853], ["Se", "3a", 0, 0, 0.4823]], "relaxed_in": "r²SCAN+rVV10", "starting_structure": "a calculated one from the Materials Project"}, "values": {"host_band_gap_eV": 1.84, "stable_charges": [1, 0, -1], "transition_levels": [{"charges": "+1/0", "above_valence_band_eV": 1.21, "below_conduction_band_eV": 0.63}, {"charges": "0/-1", "above_valence_band_eV": 1.27, "below_conduction_band_eV": 0.57}], "formation_energy_with_fermi_level_at_valence_band_top_eV": {"+1": 0.14, "0": 1.35, "-1": 2.63}, "formation_energy_with_fermi_level_in_mid_gap_eV": 1.06, "growth_for_these_energies": {"favours_the_defect": "most", "chemical_potentials_from_elements_at_0_K_eV": {"Br": -1.26, "Se": -1.35}, "in_equilibrium_with": ["elemental Ga", "solid GaBr₂ from Alexandria"]}, "unpaired_electrons": {"+1": 0, "0": 1, "-1": 0}, "capture_of_a_carrier": {"charge_before": 0, "captures": "hole", "zero_phonon_line_eV": 1.21, "relaxation_energy_eV": 0.73, "mean_phonon_energy_meV": 16, "huang_rhys_factor": 46.8, "classical_barrier_to_nonradiative_capture_eV": 0.08, "emission_peak_if_radiative_eV": 0.48, "emission_width_at_300_K_eV": 0.46}}, "ground_state": {"method": "r²SCAN+rVV10", "program": "our DFT code", "energy_above_hull_meV_per_atom": 0, "magnetic_order": "none"}, "notes_on_the_results": {"notes": ["Charges from +1 to −1 were calculated, in a supercell of 48 atoms whose images lie 11.2 Å apart. There, at one mean-value k-point, away from Γ, VASP relaxed 18 defect structures with PBEsol, and then, with r²SCAN+rVV10, the best at each charge that the defect held. A relaxation stops, often at its first step in the second functional, once it is predicted to gain under 4 meV more in the first or 8 meV in the second, and that gain is counted. One that runs out of steps may have up to 50 meV left. The size correction (after Kumagai and Oba) uses a static permittivity of 6.1 to 10.4 by axis. Each of two sites of Se had its own search through the charges. The numbers here are for the site Se1, on which the defect costs least in r²SCAN+rVV10, to within 0.05 eV, at a charge of −1.", "Aligned by the mean electrostatic potential, HSE06's valence-band top lies 0.18 eV below r²SCAN+rVV10's, and its conduction-band bottom 0.26 eV above r²SCAN+rVV10's, whose gap is 1.40 eV with the supercell's settings. Unless it is said below, a deep level stays put while those edges move, so its depth changes by that edge's shift.", "With r²SCAN+rVV10, VASP also relaxed the states that are stable or nearly so in a larger supercell, of 128 atoms whose images lie 15.0 Å apart, and corrected them likewise. That changed their energies by +0.03 eV at +1, −0.01 eV at 0 and +0.06 eV at −1. The results include those changes, while the structures, the relaxation that follows a capture and any other state's energy are the first cell's. Counting from the valence-band top, the first cell alone gave (+1/−1) at 1.23 eV.", "At a charge of +1, it has 3 Ga at 2.62 Å, where Se had 3 Ga at 2.46 Å. At a charge of 0, with one unpaired electron and 33% of the atoms' spin on one Ga, it has 2 Ga at 2.53 Å, where Se had 3 Ga at 2.46 Å, and one Ga atom has moved 1.0 Å away from the defect's site. At a charge of −1, it has 2 Ga at 2.51 Å, where Se had 3 Ga at 2.46 Å, and one Ga atom has moved 1.4 Å away from the defect's site.", "At a charge of 0 the defect can capture a hole from the valence-band top, which frees 1.21 eV. The atoms then move, by 6.5 amu^½ Å in mass-weighted distance, and give 0.73 eV to phonons, so the emission peaks at 0.48 eV. Of that relaxation, 0.02 eV is the correction for the cell's size, mostly for the ions' polarisation beyond it. The motion and its forces are only those within the cell. By the forces that set off that motion, the phonons' mean energy is 16 meV, and so the Huang–Rhys factor is 47. That makes the band 0.25 eV wide at half its height in the cold, and 0.46 eV at 300 K. The two states' parabolas cross 0.08 eV up, which is the classical barrier to capture without light. Any error in HSE06's gap passes into these energies. Stiff modes rule the phonons' mean energy, so the Huang–Rhys factor is a lower bound. In our tests in GaN, this method's emission peaks were 0.15 to 0.9 eV too low.", "The levels on the other site are only for information, and are from r²SCAN+rVV10's energies in the first supercell, counted from HSE06's valence-band top. On Se2 it costs as much in mid-gap, and has (+1/−1) at 1.26 eV.", "The charge 0 is stable by only 0.03 eV, which is within this method's error, so it may not be stable at all. Only the nearest neighbours are listed, so longer bonds may be left out. An element's sites are numbered in the order in which the structure lists them."]}, "run_times": {"this_property": ["Our DFT code, r²SCAN single point, 2 runs (4 atoms): 5 s (100 k-points) and 12 s (400 k-points) on 4 vCPUs.", "Our DFT code, r²SCAN single point with band energies, 4 runs (4 atoms): from 7 s (100 k-points, bands at 25 k-points) to 11 s (100 k-points, bands at 80 k-points) on 4 vCPUs, summing to 36 s.", "Our DFT code, HSE06 single point with band energies (4 atoms, 196 k-points, bands at 2 k-points): 23 s on 16 vCPUs (AMD EPYC).", "Our DFT code, r²SCAN DFPT Γ-point phonons, permittivity and Born charges with their ground state (4 atoms, 256 k-points, 864-point k-mesh for the density and further k-points of its own for the field's response): 31 s on 16 vCPUs (AMD EPYC).", "pydefect, finite-size charge corrections, 20 runs: 2 to 4 s each on 4 vCPUs, summing to 51 s.", "Its runs, timed or not, include those on the perfect crystal, and any on an element, but not those behind its hull of competing phases."]}}